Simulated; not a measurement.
{"formula": "HgFeCl14", "space_group": "C2", "property": "orbital make-up of the electronic states", "method": {"name": "r²SCAN+rVV10, with Löwdin's projections of the states", "program": "our DFT code", "known_error": "In our tests on 61 crystals, our DFT code and VASP agreed within 0.05 eV on a centre and 1 point on a share nine times in ten, but another choice of orbitals often changes a share by 10 to 60% of itself, and typically moves a centre by 0.1 eV, or by 0.3 for an early metal's d and 0.7 for a metal's p."}, "notes": ["Our DFT code projects the states on free atoms' orbitals, made orthogonal by Löwdin's method, and our own script averages over energy, so counts and shares are approximate.", "A shell's centre is the mean energy of the middle 80% of its filled states, over all its element's atoms, and its marks are the means around their 10% and 90% points. Its count includes its share of the bonds, so a formally empty shell has one too.", "Energies are from the valence-band top, and states are counted down to −12 eV, or −17 for Hg 5d and Cl 3p. A shell may have gaps between its marks, so its centre is a mean and needn't be a level. Weight in a distant band can pull a mark far out, and the centre too.", "The shares of the highest filled and the lowest empty state are means over any states that are degenerate with them. Those within 0.3 eV can differ, since a flatter band nearby can outweigh that state.", "The rest of the states lies in shells that aren't named, such as most elements' outer s, or in no orbital, as between the atoms. Most metals' empty p shells aren't projected on, so their neighbours' counts and shares take in part of that weight.", "These states are calculated without spin–orbit coupling, which would split Hg 5d.", "The remaining notes are on the crystal's structure and ground state.", "DFT overbinds the Cl₃⁻ ion. In our test of the free ion, Cl⁻ and Cl₂ bind by 1.07 eV in CCSD(T), but by 1.50 in r²SCAN and 1.29 in HSE06. So a crystal that holds it can seem more stable than it is, by about that difference for each ion. In our tests on three salts of Br₃⁻ and I₃⁻, which are measured from the solid halogens, r²SCAN and HSE06 differed by under 0.1 eV, against 0.6 to 0.7 for those of F₃⁻.", "Without a U, the gap in r²SCAN+rVV10 of a compound with moments on an open d shell can be several times too narrow.", "r²SCAN+rVV10 can choose the wrong magnetic order, or give one to a crystal that really has none."], "caution": "The crystal's structure or ground state is in some doubt; see the notes after the results.", "values": {"filled_shells": {"Hg 5d": {"electrons_per_atom": 9.9, "centre_eV": -5.75, "lower_mark_eV": -6.3, "upper_mark_eV": -3.9}, "Fe 3d": {"electrons_per_atom": 6.0, "centre_eV": -3.81, "lower_mark_eV": -4.8, "upper_mark_eV": -1.1}, "Cl 3p": {"electrons_per_atom": 5.2, "centre_eV": -2.12, "lower_mark_eV": -5.1, "upper_mark_eV": -0.4}}, "shares_within_0.3_eV_of_the_valence_band_top_percent": {"Cl 3p": 95, "Fe 3d": 2, "Hg 5d": 2, "the rest": 1}, "shares_within_0.3_eV_of_the_conduction_band_bottom_percent": {"Cl 3p": 70, "Fe 3d": 28, "the rest": 2}, "shares_of_the_highest_filled_state_percent": {"Cl 3p": 90, "Hg 5d": 7, "Fe 3d": 1, "the rest": 2}, "shares_of_the_lowest_empty_state_percent": {"Cl 3p": 69, "Fe 3d": 29, "the rest": 2}}, "structure": {"cell": {"a": 12.395, "b": 13.213, "c": 7.401, "beta": 124.59}, "sites": [["Hg", "2a", 0, 0, 0], ["Fe", "2a", 0, 0.5485, 0], ["Cl", "2b", 0, 0.3622, 0.5], ["Cl", "2b", 0, 0.8672, 0.5], ["Cl", "4c", 0.0439, 0.6151, 0.2941], ["Cl", "4c", 0.076, 0.8596, 0.8618], ["Cl", "4c", 0.1809, 0.4792, 0.1084], ["Cl", "4c", 0.1823, 0.241, 0.3214], ["Cl", "4c", 0.202, 0.3616, 0.5636], ["Cl", "4c", 0.1813, 0.1238, 0.098]], "relaxed_in": "r²SCAN+rVV10", "starting_structure": "a calculated one from the Alexandria database"}, "ground_state": {"method": "r²SCAN+rVV10", "program": "our DFT code", "energy_above_hull_meV_per_atom": 147, "magnetic_order": "antiferromagnetic"}, "notes_on_the_results": {"notes": ["The remaining notes are on the crystal's structure and ground state.", "The crystal's relaxation moved far from the starting structure.", "Started from a learned potential's guess instead, DFT relaxes the crystal into another form, with space group C2 and 30.15 Å³ per atom, which is 8 meV per atom lower, and which the energy above the hull doesn't count.", "The spins lie 7.4 Å or more apart and hardly couple, so they would be paramagnetic at all but the lowest temperatures."]}, "run_times": {"this_property": ["Our DFT code, r²SCAN+rVV10 single point with density of states (32 atoms, 48 k-points, 245-point k-mesh for the density of states, spin-polarised): 14 min on 16 vCPUs (Intel Xeon)."]}}